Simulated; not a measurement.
{"formula": "AgSnBr3", "space_group": "P2_1/m", "property": "Mössbauer parameters", "of": {"nucleus": "119Sn"}, "method": {"name": "r²SCAN+rVV10", "program": "dft", "known_error": "In our tests its isomer shifts missed 27 measured ones by 0.12 mm/s on average, and its splittings were typically a quarter off, and too large for tin(II)."}, "notes": ["The parameters are for atoms at rest. Velocities are for the γ ray of 23.87 keV. The splitting has the sign of eQVzz, for the excited level's tabulated quadrupole moment Q of −132 mb (Stone, IAEA, INDC(NDS)-0833, 2021).", "The isomer shift is against CaSnO₃ or SnO₂, from the density at the nucleus by a straight line that is fitted to the measured shifts of 27 sites. How well it ranks similar crystals hasn't been tested.", "Spin–orbit coupling is left out, which can move the gradients at and beside Sn. In our tests it moved some heavy elements' by next to nothing, and Bi's in Bi₂Se₃ by over half.", "The remaining notes are on the crystal's structure and ground state.", "r²SCAN+rVV10 puts Cu's and Ag's filled d levels too high, so such a compound's gap is typically 1 to 2 eV too narrow, and can close."], "caution": "The crystal's structure or ground state is in some doubt; see the notes after the results.", "values": {"sites": {"Sn": {"isomer_shift_mm_per_s": 3.94, "quadrupole_splitting_mm_per_s": 0.64, "Vzz_1e21_V_per_m2": -7.56, "asymmetry": 0.3, "Vzz_axis": "at 27° to its shortest bond (to Br)"}}}, "structure": {"cell": {"a": 5.974, "b": 4.185, "c": 11.823, "beta": 101.66}, "sites": [["Ag", "2e", 0.2209, 0.25, 0.4339], ["Sn", "2e", 0.321, 0.25, 0.8101], ["Br", "2e", -0.1433, 0.25, 0.7283], ["Br", "2e", 0.7027, 0.25, 0.4003], ["Br", "2e", 0.7723, 0.25, 1.0443]], "relaxed_in": "r²SCAN+rVV10", "starting_structure": "a calculated one from the Alexandria database"}, "ground_state": {"method": "r²SCAN+rVV10", "program": "dft", "energy_above_hull_meV_per_atom": 20, "magnetic_order": "none"}, "notes_on_the_results": {"notes": ["By Löwdin's projections, Sn's valence shell holds 1.93 s and 1.50 p electrons, of which the p orbital along the axis of Vzz holds 0.55 electrons, and the two across it 0.48 each on average. These counts move charge from anions to cations, so they compare only between sites with like neighbours, and to about 0.03 electron. In our tests an imbalance of under 0.2 electron followed the gradient poorly. In a few test crystals an s electron was worth about +3.6 mm/s of shift, and a p electron −0.4.", "The remaining notes are on the crystal's structure and ground state.", "The crystal's relaxation moved far from the starting structure."]}, "run_times": {"this_property": ["r²SCAN+rVV10 single point with electric field gradients (10 atoms, 144 k-points): 10 s on 16 vCPUs (Intel Xeon).", "r²SCAN+rVV10 single point (10 atoms, 144 k-points): 15 s on 16 vCPUs (Intel Xeon).", "Together these used 6.7 vCPU-minutes."]}}